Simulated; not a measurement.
{"formula": "V5MoCr4", "space_group": "P4/mmm", "property": "magnetic moments under pressure", "method": {"name": "r²SCAN, from cells of slightly less and more volume with the shape and atoms relaxed, at 0 K", "program": "dft", "known_error": "In our tests of r²SCAN on three strongly magnetic metals, the net moment's fall with pressure was within 12% of the measured one in two of them, but three times too small in YFe₂, and in 29 crystals whose d ln m/d ln V was 1 or more, another meta-GGA found no magnetic order in half, and typically differed by a factor of two in the rest."}, "notes": ["r²SCAN can give V, Cr or Mn moments that are too large, or that the real metal lacks, and may then make it far too soft. In one test, on ten metals in which a third or more of the atoms were of those elements and had at least 1 μB, three bulk moduli were 24 to 43% below the measured ones, and the rest within 18%.", "The remaining notes are on the crystal's structure and ground state.", "r²SCAN puts the magnetic metals Cr, Fe and Co too low in energy beside many of their compounds, so one that has been made can seem unstable, most of all where that element is among its competing phases.", "r²SCAN can give a metal moments that are too large, or that the real one lacks, and can choose the wrong order."], "values": {"log_moment_slope_with_log_volume": 4.43, "hydrostatic_bulk_modulus_GPa": 145}, "structure": {"cell": {"a": 2.97, "c": 14.837}, "sites": [["V", "1a", 0, 0, 0], ["V", "2g", 0, 0, 0.196], ["V", "2g", 0, 0, 0.3944], ["Mo", "1d", 0.5, 0.5, 0.5], ["Cr", "2h", 0.5, 0.5, 0.0987], ["Cr", "2h", 0.5, 0.5, 0.296]], "relaxed_in": "r²SCAN", "starting_structure": "a calculated one from the Alexandria database"}, "ground_state": {"method": "r²SCAN", "program": "dft", "energy_above_hull_meV_per_atom": 43, "magnetic_order": "antiferromagnetic"}, "notes_on_the_results": {"notes": ["With 2% less and more volume (steps of 0.02 in ln V), and the shape and atoms relaxed, in the same magnetic order, the pressure changes by +3.05 and −2.75 GPa, which is a bulk modulus of 145 GPa. Each 1% of volume changes a by 0.34% and c by 0.32%.", "The integral of the spin density's size, which is 1.26 μB per atom, changes by −9.08% when squeezed and by +8.64% when stretched, so d ln m/d ln V is 4.43."]}, "run_times": {"this_property": ["r²SCAN relaxation in a fixed cell, 5 runs (20 atoms, 324 k-points, spin-polarised): from 39 s (1 step) to 82 s (4 steps) on 16 vCPUs (AMD EPYC), summing to 5.0 min."]}}